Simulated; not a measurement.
{"formula": "MgCoSn3", "space_group": "C2/m", "property": "plasma frequency and Fermi velocity", "method": {"name": "r²SCAN", "program": "The DFT code and BoltzTraP2 26.3.1", "known_error": "In our tests on 28 metals, its plasma frequencies missed the measured ones by 13% in the median and were mostly too high, most of all in the magnets Fe and FeSn, at 1.7 and 2.6 times the measured."}, "notes": ["BoltzTraP2 interpolated the bands from 2001 irreducible k-points. The sums over the Fermi surface are at 300 K, without spin–orbit coupling. The plasma frequency is Drude's, unscreened. All electrons are taken to have one mean free path λ, which isn't calculated. Correlations that make electrons heavier are left out.", "The remaining notes are on the crystal's structure and ground state.", "r²SCAN puts the magnetic metals Cr, Fe and Co too low in energy beside many of their compounds, so one that has been made can seem unstable, most of all where that element is among its competing phases. r²SCAN puts grey tin, the reference for Sn, about 0.1 eV per atom too far below white tin, the metal (against the real difference in Mehl et al., arXiv:2010.07168). So a metal's formation energy can be about 0.1 eV too high for each Sn atom, as our fit to measured intermetallics also finds, with a wide scatter. That changes its energy above the hull only where elemental Sn is a competing phase."], "values": {"plasma_frequency_eV": 3.04, "rms_fermi_velocity_1e5_m_per_s": 4.67, "resistivity_times_mean_free_path_1e-16_ohm_m2": 26.5, "lowest_plasma_frequency_eV": 2.65, "highest_plasma_frequency_eV": 3.35, "resistivity_times_mean_free_path_along_best_axis_1e-16_ohm_m2": 21.0, "resistivity_times_mean_free_path_along_worst_axis_1e-16_ohm_m2": 37.3}, "structure": {"cell": {"a": 9.769, "b": 8.355, "c": 6.635, "beta": 126.62}, "sites": [["Mg", "4i", 0.056, 0, 0.252], ["Co", "4i", 0.2673, 0, 0.1215], ["Sn", "4i", 0.4162, 0, 0.6387], ["Sn", "8j", 0.2071, 0.2006, 0.7564]], "relaxed_in": "r²SCAN", "starting_structure": "a calculated one from the Alexandria database"}, "ground_state": {"method": "r²SCAN", "program": "dft", "energy_above_hull_meV_per_atom": 162, "magnetic_order": "none"}, "notes_on_the_results": {"notes": ["The plasma frequency is 3.35 eV along b, 3.07 at 19° from c and 2.65 at 19° from the normal to the bc plane, with a root mean square of 3.04. On their own k-mesh, these sums have 0.35 states per eV and atom at the Fermi level.", "The resistivity times λ is 21.0 × 10⁻¹⁶ Ω m² along b, 25.8 at 7° from [10−1] and 37.3 at 19° from [101], with a harmonic mean of 26.5."]}, "run_times": {"this_property": ["r²SCAN single point with band energies, 8 runs (10 atoms, 6×6×6 k-mesh): from 13 s (bands at 97 k-points) to 42 s (bands at 1,001 k-points) on 16 vCPUs, summing to 4.0 min.", "BoltzTraP2, band interpolation and Boltzmann transport, 4 runs (10 atoms): from 4 s (6 bands, 97 irreducible k-points) to 26 s (8 bands, 2,001 irreducible k-points) on 4 vCPUs (AMD EPYC), summing to 43 s.", "Together these used 66 vCPU-minutes."]}}